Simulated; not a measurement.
{"formula": "CaZn2P2", "space_group": "P-3m1", "property": "relaxed structure and ground state", "method": {"name": "BEEF-vdW", "program": "VASP 6.6.1", "in_general": "The crystal is relaxed with density functional theory in VASP, a plane-wave PAW code, using BEEF-vdW, a nonlocal van der Waals functional that was trained on molecules, solids and surfaces, with spin. DFT starts from a learned potential's guess (PET-MAD or PET-OMat) where that lies near the starting structure, and from the starting structure too where the guess goes far. A few collinear magnetic orders are tried wherever a moment survives, and the relaxation keeps the starting symmetry unless such an order lowers it. All this is at 0 K, for perfectly ordered crystals, without zero-point energy, spin–orbit coupling or a Hubbard U. VASP gives the energies, forces and stresses, and our own optimiser moves the atoms and the cell, with the stress corrected for the finite cutoff."}, "values": {"volume_Å3_per_atom": 19.63, "density_g_per_cm3": 3.94, "formation_energy_eV_per_atom": -0.726, "band_gap_eV": 1.05, "least_direct_gap_eV": 1.05, "magnetic_order": "none"}, "structure": {"cell": {"a": 4.063, "c": 6.864}, "sites": [["Ca", "1a", 0, 0, 0], ["Zn", "2d", "1/3", "2/3", 0.3675], ["P", "2d", "1/3", "2/3", 0.7392]], "relaxed_in": "BEEF-vdW", "starting_structure": "a measured one from the Crystallography Open Database", "before_relaxation": {"space_group": "P-3m1", "cell": {"a": 4.038, "c": 6.836}, "sites": [["Ca", "1a", 0, 0, 0], ["Zn", "2d", "1/3", "2/3", 0.3682], ["P", "2d", "1/3", "2/3", 0.7394]]}}, "measured": ["Measured at an unlisted temperature: a = 4.038 Å and c = 6.836 Å (Zeitschrift für Naturforschung B 32, 753, 1977; COD 7221217). The relaxed volume is 1.7% larger. In the measured cell, the relaxed fractional coordinates put every atom within 0.01 Å of its measured place."], "notes_on_the_results": {"notes": ["Relaxed CaZn₂P₂: space group P-3m1, 5 atoms in the primitive cell, 19.63 Å³ per atom, 3.94 g/cm³", "Neighbours: Ca has 6 P at 2.95 Å [CaP₆ octahedron]. Zn has 4 P (3 at 2.46 and 1 at 2.55 Å) and 3 Zn at 2.97 Å [ZnP₄ tetrahedron]. P has 4 Zn (3 at 2.46 and 1 at 2.55 Å) and 3 Ca at 2.95 Å. The shortest Ca–Zn distance is 3.44 Å.", "Formation energy: −0.726 eV per atom, from fcc Ca (space group Fm-3m), hcp Zn (space group P6_3/mmc) and black P (space group Cmce; measured enthalpies usually start from red P or else from white P, which lies higher).", "Magnetism: no moments survive from a start with parallel spins.", "Band gap (BEEF-vdW): 1.05 eV, direct, at Γ."]}, "run_times": {"this_calculation": ["VASP, BEEF-vdW single point, 2 runs (5 atoms): 26 s (75 k-points, spin-polarised, light settings) and 55 s (243 k-points) on 16 vCPUs (AMD EPYC).", "The learned potential PET-OMat, finite-difference Hessian to precondition DFT's relaxation (5 atoms): 8 s on 4 vCPUs (Intel Xeon).", "VASP, BEEF-vdW relaxation (5 atoms, 75 k-points, 4 steps): 50 s on 16 vCPUs (AMD EPYC).", "VASP, BEEF-vdW single point with band energies (5 atoms, 144 k-points, bands at 94 k-points): 62 s on 16 vCPUs (AMD EPYC).", "Together these used 52 vCPU-minutes."]}}